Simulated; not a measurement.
{"formula": "In7GeIrO8", "space_group": "F-43m", "property": "point defect", "of": {"defect": "Ir vacancy"}, "method": {"name": "DD-RSH-CAM supercell at one k-point, with the atoms held where r²SCAN left them after a search in PBEsol, and corrected for its size", "program": "VASP 6.6.1, with our DFT code for the band gap and the permittivities, and pydefect 0.10.1 for the correction", "known_error": "This sort of defect wasn't checked systematically, but donors' levels deeper than 0.1 eV were 0.4 eV from measured ones on average, and anion vacancies' 0.2 eV."}, "notes": ["The remaining notes are on the crystal's structure and ground state.", "The gap of an oxide of Zn, Cd, In or tetravalent Sn in r²SCAN is often half the real one."], "values": {"host_band_gap_eV": 1.6, "stable_charges": [2, 1, 0], "transition_levels": [{"charges": "+2/+1", "above_valence_band_eV": 0.22, "below_conduction_band_eV": 1.38}, {"charges": "+1/0", "above_valence_band_eV": 1.6, "below_conduction_band_eV": 0.0, "kind": "shallow donor"}]}, "structure": {"cell": {"a": 10.162}, "sites": [["In", "4a", 0, 0, 0], ["In", "24g", 0.5007, 0.25, 0.25], ["Ge", "4b", 0.5, 0.5, 0.5], ["Ir", "4c", 0.25, 0.25, 0.25], ["O", "16e", 0.6011, 0.6011, 0.6011], ["O", "16e", 0.8796, 0.8796, 0.8796]], "relaxed_in": "r²SCAN", "starting_structure": "a calculated one from the Materials Project"}, "ground_state": {"method": "r²SCAN", "program": "our DFT code", "energy_above_hull_meV_per_atom": 0, "magnetic_order": "none"}, "notes_on_the_results": {"notes": ["Charges from +3 to −1 were calculated, in a supercell of 68 atoms whose images lie 10.2 Å apart. There, at one mean-value k-point, away from Γ, VASP relaxed 13 defect structures with PBEsol, and then, with r²SCAN, the best at each charge that the defect held. A relaxation stops, often at its first step in the second functional, once it is predicted to gain under 4 meV more in the first or 8 meV in the second, and that gain is counted. One that runs out of steps may have up to 50 meV left. The size correction (after Kumagai and Oba) uses a static permittivity of 16.5.", "VASP then ran DD-RSH-CAM on three of the defect's structures and on the perfect cell, with the atoms held. Those are the states that were stable in r²SCAN or might become so, and the hybrid hasn't tested any other charge. The valence-band top is the perfect cell's highest level, moved by r²SCAN's step from its k-point to the true top, and the gap of 1.6 eV is DD-RSH-CAM's by our DFT code. These values leave out spin–orbit coupling, which narrows the ground state's gap by 0.10 eV. DD-RSH-CAM's share of exact exchange falls from 100% at short range to 15% at long range, which is the inverse of the crystal's electronic permittivity, and is half way between at 0.4 Å. Where a band edge is made of d levels whose shell isn't full, DD-RSH-CAM's gap can be far too wide: by 1 to 3 eV in the monoxides from MnO to NiO (Liu et al., 2020, J. Phys.: Condens. Matter 32, 015502). In our tests it is 0.7 eV too wide in TiO₂, whose shell is empty, and in LiCoO₂, whose cobalt has no moment, it is 6.5 eV where HSE06 gives 4.2.", "As the Fermi level rises through the gap, the defect's charge goes from +2 to +1, then 0. (+2/+1) lies 0.22 eV above the valence-band top and 1.38 eV below the conduction-band bottom. (+1/0) is shallow: no deeper state of its electron was found, and a hydrogen-like model with a calculated band mass of 0.14 free-electron masses binds it by under 0.01 eV. No negative state was found to be stable in the gap.", "Counting from the valence-band top, the study from r²SCAN's energies, in HSE06's gap of 1.4 eV, has (+2/+1) at 0.11 eV; (+1/0) shallow, under 0.01 eV from the conduction-band bottom by a hydrogen-like model. That puts (+2/+1) 1.27 eV below HSE06's conduction-band bottom.", "At a charge of +1, its 6 nearest In (at first 2.55 Å away) move about 0.15 Å inwards. At a charge of +2, with one unpaired electron, its 6 nearest In (at first 2.55 Å away) move about 0.1 Å inwards.", "In DD-RSH-CAM some of the charge is in a band at a charge of 0, so that state is left out.", "This method can miss carriers that trap themselves on low-spin Co in its oxides, so it may miss one on Ir here, and a shallow level may in truth be deep. That near the valence-band top, and at so high a charge, (+2/+1) may not lie in the gap at all, given the error of the correction for the cell's size.", "These further numbers aren't settled. A state at a charge of 0 isn't counted, since some of the charge is in a band. If it is counted, then by DD-RSH-CAM's own states, at +2, +1 and 0, (+1/0) lies 0.64 eV inside the conduction band. The energy of so spread an electron depends on the cell. At its one k-point, the perfect crystal's lowest empty level lies 1.02 eV above the conduction-band bottom, and the electron gains up to 0.26 eV by exchange with itself.", "A shallow level's depth isn't the hybrid's own, since the model takes its mass and permittivity from the study in r²SCAN. In the study in r²SCAN, the last hole at a charge of +2 is bound hardly more deeply, if at all, than one that traps itself in the perfect crystal, which gains perhaps 0.26 eV with its self-interaction avoided. So it may belong or pass to the host, and that charge may not be stable."]}, "run_times": {"this_property": ["Our DFT code, r²SCAN DFPT permittivity and Born charges with their ground state (17 atoms, 5×5×5 k-mesh, further k-points of its own for the field's response): 1.9 min on 16 vCPUs (AMD EPYC).", "Our DFT code, RPA@r²SCAN dielectric matrix at one q-point with its ground state (17 atoms, 4 k-points, 1,094 empty bands, 150 eV screening cutoff): 26 s on 16 vCPUs (AMD EPYC).", "Our DFT code, DD-RSH-CAM single point (17 atoms, 4×4×4 k-mesh): 53 s on 16 vCPUs (AMD EPYC).", "Our DFT code, HSE06 single point (17 atoms, 4×4×4 k-mesh): 34 s on 16 vCPUs (AMD EPYC).", "Our DFT code, r²SCAN single point with band energies (17 atoms, 4×4×4 k-mesh, bands at 4 k-points): 11 s on 4 vCPUs (AMD EPYC).", "Our DFT code, r²SCAN DFPT Γ-point phonons, permittivity and Born charges with their ground state (17 atoms, 5×5×5 k-mesh, further k-points of its own for the field's response): 2.2 min on 16 vCPUs (AMD EPYC).", "pydefect, finite-size charge corrections, 17 runs: 2 to 5 s each on 4 vCPUs (AMD EPYC), summing to 44 s.", "Its runs, timed or not, include those on the perfect crystal, and the semilocal search for the defect's structures."]}}